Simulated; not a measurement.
{"formula": "Ba6Te5S", "space_group": "C2/m", "property": "electronic permittivity and Born charges", "method": {"name": "HSE06 perturbation theory, with the ions held, on the structure from r²SCAN+rVV10", "program": "dft", "known_error": "In our tests of HSE06 on 19 crystals without moments, the electronic permittivity was typically 2% from the measured one, and at worst 35% too low."}, "notes": ["The indices and the reflectance, at normal incidence, hold well below the gap and above the vibrations, and the polarisability is by Clausius and Mossotti's relation. A single permittivity is a mean over directions, and the single index and the reflectance follow from the mean electronic permittivity. The principal indices are listed lowest first, and the birefringence is their spread.", "Tensors have x along a and y in the plane of a and b, and a Born tensor is that of the atom at its site's listed position, with a row for each direction of the field. An element's sites are numbered in the structure's order.", "The structure's stability wasn't tested in HSE06.", "The values leave out spin–orbit coupling.", "The remaining notes are on the crystal's structure and ground state.", "The gap in r²SCAN+rVV10 is typically 20 to 30% too narrow, by our tests.", "With spin–orbit coupling a gap in r²SCAN+rVV10 is usually too narrow, so it needn't be nearer the real one than the gap without."], "caution": "Some of these results are doubtful; see the notes after them.", "values": {"electronic_permittivity": 5.12, "refractive_index": 2.26, "principal_refractive_indices": [2.261, 2.261, 2.266], "birefringence": 0.005, "reflectance_below_the_gap": 0.15, "electronic_polarisability_Å3_per_formula_unit": 68.5, "electronic_permittivity_tensor": [[5.13, 0, -0.01], [0, 5.11, 0], [-0.01, 0, 5.12]], "born_charges_e": [{"site": "Ba1", "mean": 2.53, "tensor": [[2.48, 0, 0.05], [0, 2.58, 0], [0.05, 0, 2.51]]}, {"site": "Ba2", "mean": 2.53, "tensor": [[2.55, 0.06, -0.02], [0.04, 2.51, 0.04], [-0.02, 0.04, 2.54]]}, {"site": "Te1", "mean": -2.48, "tensor": [[-2.47, 0, -0.1], [0, -2.49, 0], [-0.09, 0, -2.49]]}, {"site": "Te2", "mean": -2.48, "tensor": [[-2.48, 0, 0.04], [0, -2.47, 0], [0.04, 0, -2.49]]}, {"site": "Te3", "mean": -2.49, "tensor": [[-2.5, 0, -0.01], [0, -2.51, 0], [-0.01, 0, -2.45]]}, {"site": "S", "mean": -2.76, "tensor": [[-2.75, 0, 0], [0, -2.74, 0], [0, 0, -2.79]]}]}, "structure": {"cell": {"a": 8.474, "b": 14.668, "c": 8.464, "beta": 109.52}, "sites": [["Ba", "4i", 0.263, 0, 0.7421], ["Ba", "8j", 0.2398, 0.3408, 0.7417], ["Te", "2a", 0, 0, 0], ["Te", "4g", 0, 0.3294, 0], ["Te", "4h", 0, 0.1662, 0.5], ["S", "2d", 0, 0.5, 0.5]], "relaxed_in": "r²SCAN+rVV10", "starting_structure": "a calculated one from the Alexandria database"}, "ground_state": {"method": "r²SCAN+rVV10", "program": "dft", "energy_above_hull_meV_per_atom": 23, "magnetic_order": "none"}, "notes_on_the_results": {"notes": ["Those differ slightly, which adds to the error of any difference between the runs, and can by itself fail a check.", "The field's k-mesh was a little too coarse. So HSE06's response is corrected by two thirds of the change that r²SCAN shows from that mesh to a converged one, since HSE06's electronic permittivity changed by about that share in our tests. Uncorrected, the mean electronic permittivity is 4.98."]}, "run_times": {"this_property": ["HSE06 single point (12 atoms, 12 k-points): 29 s on 16 vCPUs (Intel Xeon).", "HSE06 DFPT permittivity and Born charges with their ground state (12 atoms, 12 k-points): 11 min on 32 vCPUs (Intel Xeon).", "r²SCAN DFPT permittivity and Born charges with their ground state (12 atoms, 12 k-points): 75 s on 16 vCPUs (Intel Xeon).", "r²SCAN DFPT permittivity and Born charges with their ground state (12 atoms, 36 k-points, further k-points of its own for the field's response): 52 s on 16 vCPUs (AMD EPYC).", "Together these used 6.6 vCPU-hours."]}}